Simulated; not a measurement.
{"formula": "MnCuAl2", "space_group": "P4/mmm", "property": "magnetocrystalline anisotropy and orbital moments", "method": {"name": "r²SCAN with spin–orbit coupling, in the projected form, by second variation, summed by tetrahedra", "program": "dft", "known_error": "On 20 ferromagnetic metals in our tests, given their measured structures and orders, it had the measured easy direction for 16 and the anisotropy constant within a factor of two for 10, but another order can reverse its sign. r²SCAN has no unique form for spins that can tilt. On 60 random magnets with small cells, in the DFT code but with smearing, older PAW data and coarser k-meshes, the spin–orbit part in its multicollinear form, which we trust less, differed from the projected form's by a median of 21%, and had the other sign for 6. In the projected form, second variation came within 10% of self-consistent runs for 56 of the 58 of those that had both."}, "notes": ["These values belong to the calculated collinear order, which may well not be the real one, and another order would have others.", "The anisotropy is for 0 K, and includes the dipolar energy. We haven't tested the orbital moments against measurements.", "The remaining notes are on the crystal's structure and ground state.", "r²SCAN can give a metal moments that are too large, or that the real one lacks, and can choose the wrong order."], "structure": {"cell": {"a": 2.811, "c": 6.75}, "sites": [["Mn", "1a", 0, 0, 0], ["Cu", "1b", 0, 0, 0.5], ["Al", "2h", 0.5, 0.5, 0.2576]], "relaxed_in": "r²SCAN", "starting_structure": "a calculated one from the Materials Project"}, "values": {"anisotropy_constant_MJ_per_m3": 0.065, "anisotropy_energy_meV_per_magnetic_atom": 0.021, "easy_axis": "c", "direction_is_clear_of_the_k_point_error": true, "orbital_moments_μB": {"spins along c": {"Mn": 0.018}, "spins along a": {"Mn": 0.014}}}, "ground_state": {"method": "r²SCAN", "program": "dft", "energy_above_hull_meV_per_atom": 0, "magnetic_order": "antiferromagnetic"}, "notes_on_the_results": {"notes": ["In the calculated order, spins are parallel out to 6.28 Å, and opposed in all of the Mn–Mn pairs at 6.75 Å and in all at 7.31 Å. The real crystal's pattern can be another.", "Spin–orbit coupling is added to the collinear state by second variation. In r²SCAN the spin moments within atomic spheres are Mn ±3.04, Al ±0.06 μB.", "The easy axis is c. Spins at right angles to it, along a, cost 0.0215 meV per magnetic atom more, so K = 0.065 MJ/m³, to within about 0.005 from the k-points and how they are summed.", "In meV per magnetic atom, the energy along a less that along c is made of +0.168 from spin–orbit coupling in second variation with smearing, −0.002 from removing the smearing and −0.145 from the dipolar fields between the atoms (without a sample's shape). Half the change in each element's spin–orbit energy is Mn +0.148, Cu +0.019, Al −0.001. That splits what two elements cause together equally between them, and would add up to the first part if second order were exact.", "Orbital moments are means over a site's atoms, projected on orthogonalised (Löwdin) atomic orbitals, in second variation, and positive where parallel to the atom's spin.", "The dipolar part is summed over the spin density of the run without spin–orbit coupling. It leaves out each atom's field on itself, taking an atom to be all the points that lie nearest to it. With touching spheres as the atoms, it would be −0.143 meV per magnetic atom, in place of −0.145.", "In its projected form, r²SCAN sees the spin density only along the direction that is being tested, so a tilt of the spins away from that direction has no exchange field.", "The finest k-mesh has 4,056 points. The directions' energies are summed on it by tetrahedra, which have no smearing but converge more slowly with the k-mesh. The density, the spin and orbital moments and the elements' shares have a Gaussian smearing of 0.1 eV. The PAW data and the cutoff, of 528 eV, are the defaults of the DFT code."]}, "run_times": {"this_property": ["r²SCAN single point (8 atoms, 507 k-points, spin-polarised): 29 s on 4 vCPUs (Intel Xeon).", "NumPy and SciPy, dipolar sum over the spin density: 6 s on 4 vCPUs (Intel Xeon).", "r²SCAN single point with force-theorem magnetic anisotropy, continued from the converged state (8 atoms, 507 k-points, 4,056-point k-mesh for the non-self-consistent bands, spin-polarised): 4.1 min on 4 vCPUs (Intel Xeon).", "Together these used 19 vCPU-minutes."]}}